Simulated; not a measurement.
{"formula": "LaLuO3", "space_group": "Pnma", "property": "point defect", "of": {"defect": "Cl on O's site", "site": ["O", "4c", 0.4498, 0.25, 0.62]}, "method": {"name": "HSE06 supercell at one k-point, with the atoms held where r²SCAN left them after a search in PBEsol, and corrected for its size", "program": "VASP 6.6.1, with our DFT code for the band gap and the permittivities, and pydefect 0.10.1 for the correction", "known_error": "Twenty donors' levels were 0.13 eV from measured ones on average, but the eight deeper than 0.1 eV were 0.3 off and the worst 1.2."}, "notes": ["Charges from +1 to −1 were calculated, in a supercell of 80 atoms whose images lie 11.6 Å apart. There, at one mean-value k-point, away from Γ, VASP relaxed twelve defect structures with PBEsol, and then, with r²SCAN, the best at each charge that the defect held. A relaxation stops, often at its first step in the second functional, once it is predicted to gain under 4 meV more in the first or 8 meV in the second, and that gain is counted. One that runs out of steps may have up to 50 meV left. The size correction (after Kumagai and Oba) uses a static permittivity of 27 to 39 by axis. Of two sites it is on the one that is lowest at a charge of +1, by 0.08 eV in PBEsol. Its other charges were started only there, and on another site its levels may differ.", "Only the nearest neighbours are listed, so longer bonds may be left out.", "The remaining notes are on the crystal's structure and ground state.", "The gap in r²SCAN is typically 20 to 30% too narrow, by our tests."], "caution": "Some of these results are doubtful; see the notes after them.", "values": {"host_band_gap_eV": 6.36, "stable_charges": [1, -1], "further_charges_may_be_stable": true, "transition_levels": [{"charges": "+1/-1", "above_valence_band_eV": 5.77, "below_conduction_band_eV": 0.6}]}, "structure": {"cell": {"a": 6.009, "b": 8.373, "c": 5.818}, "sites": [["La", "4c", 0.0491, 0.25, 0.4856], ["Lu", "4a", 0, 0, 0], ["O", "4c", 0.4498, 0.25, 0.62], ["O", "8d", 0.1963, 0.5637, 0.6947]], "relaxed_in": "r²SCAN", "starting_structure": "a calculated one from the Materials Project"}, "ground_state": {"method": "r²SCAN", "program": "our DFT code", "energy_above_hull_meV_per_atom": 0, "magnetic_order": "none"}, "notes_on_the_results": {"notes": ["VASP then ran HSE06 on three of the defect's structures and on the perfect cell, with the atoms held. Those are the states that were stable in r²SCAN or might become so, and the hybrid hasn't tested any other charge. The valence-band top is the perfect cell's highest level, moved by r²SCAN's step from its k-point to the true top, and the gap of 6.4 eV is HSE06's by our DFT code.", "As the Fermi level rises through the gap, the defect's charge goes from +1 to −1. (+1/−1) lies 5.77 eV above the valence-band top and 0.60 eV below the conduction-band bottom. It takes more than one electron at once, but there the charge 0 lies 0.07 eV higher, so near that a negative U isn't shown.", "Counting from the valence-band top, the study from r²SCAN's energies, in the same gap, has (+1/−1) at 5.64 eV.", "At a charge of +1, it has 2 Lu at 2.54 Å and 2 La at 2.71 to 2.89 Å, where O had 2 Lu at 2.23 Å and 2 La at 2.37 to 2.53 Å. At a charge of −1, it has 2 Lu at 2.53 Å, 3 La at 2.71 to 3.06 Å and 3 O at 2.95 to 3.03 Å, where O had 2 Lu at 2.23 Å and 2 La at 2.37 to 2.53 Å, and lies 0.5 Å off the site.", "Much of the conduction-band bottom lies on La, whose 4f levels r²SCAN misplaces, so the defect's levels are less sure than usual. Not every starting structure settled in the search for a distortion that traps an electron at a charge of +1, so a lower state at a charge of 0 may have been missed. At a charge of −1 the extra electrons spread widely from each of the search's usual starting structures that settled in PBEsol, whose conduction band lies too low. So four distorted starting structures were relaxed again at a k-point where that band lies 0.09 eV higher. The lowest structure that kept those electrons localised was relaxed in r²SCAN at the usual k-point, and kept them there too.", "HSE06 often makes so wide a gap too narrow, by a few tenths of an eV or, in the widest, by over 2 eV, so levels may lie further from one edge or both than is given, and one just inside the true gap may be missed."]}, "run_times": {"this_property": ["Our DFT code, r²SCAN single point (20 atoms, 36 k-points): 9 s on 4 vCPUs (Intel Xeon 6975P-C).", "Our DFT code, HSE06 single point with band energies (20 atoms, 24 k-points, bands at 1 k-point): 79 s on 16 vCPUs (AMD EPYC).", "Our DFT code, r²SCAN single point with band energies (20 atoms, 64 k-points, bands at 4 k-points): 56 s on 4 vCPUs (Intel Xeon).", "Our DFT code, r²SCAN DFPT Γ-point phonons, permittivity and Born charges with their ground state (20 atoms, 36 k-points, further k-points of its own for the field's response): 2.8 min on 4 vCPUs (Intel Xeon 6975P-C).", "pydefect, finite-size charge corrections, 19 runs: 2 to 6 s each on 4 vCPUs, summing to 54 s.", "Its runs, timed or not, include those on the perfect crystal, and the semilocal search for the defect's structures."]}}